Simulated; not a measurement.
{"formula": "Tb2GeB2O8", "space_group": "Pbcn", "property": "band gap", "method": {"name": "HSE06, without phonons or spin–orbit coupling", "program": "our DFT code"}, "notes": ["Real 4f levels can lie within the gap, and absorb light below it.", "Coordinates of k are in the reciprocal axes of the conventional cell.", "The remaining notes are on the crystal's structure and ground state.", "Tb is calculated as trivalent, with its 4f electrons held in the core, so their moment and levels are left out. Its PAW file is pslibrary's, regenerated with an added f projector that was set by agreement with VASP."], "values": {"band_gap_eV": 6.73, "gap_type": "indirect", "valence_top_at": "zone-boundary point k = (0.5, 0.5, 0)", "conduction_bottom_at": "Γ", "least_direct_gap_eV": 6.77, "least_direct_gap_at": "Γ"}, "structure": {"cell": {"a": 13.43, "b": 4.39, "c": 9.239}, "sites": [["Tb", "8d", 0.1401, 0.0413, 0.0256], ["Ge", "4c", 0, 0.5734, 0.25], ["B", "8d", 0.2002, 0.4698, 0.2971], ["O", "8d", 0.0043, 0.2034, 0.9033], ["O", "8d", 0.107, 0.3386, 0.2324], ["O", "8d", 0.1921, 0.4622, 0.4522], ["O", "8d", 0.2143, 0.2141, 0.7418]], "relaxed_in": "r²SCAN", "starting_structure": "a measured one from the Crystallography Open Database"}, "ground_state": {"method": "r²SCAN", "program": "our DFT code", "energy_above_hull_meV_per_atom": 0, "band_gap_eV": 5.55, "magnetic_order_without_4f_moments": "none"}, "notes_on_the_results": {"notes": ["The remaining notes are on the crystal's structure and ground state.", "Tb's filled 4f level can really lie above the anions' bands, and narrow the gap greatly. Tb₂O₃'s measured optical gap is 3.8 eV (quoted by Gillen et al., arXiv:1208.0503), while in our test HSE06 gave 5.1 with Tb's 4f shell frozen."], "on_the_method": {"known_error": "In our tests on 19 crystals other than halides to which it gave over 6 eV, HSE06 missed the measured gap, mostly an edge of absorption, by 0.65 eV on average, and was usually too narrow."}}, "run_times": {"this_property": ["Our DFT code, HSE06 single point with band energies (52 atoms, 12 k-points, bands at 5 k-points): 7.7 min on 16 vCPUs (AMD EPYC)."]}}